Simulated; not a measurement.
{"formula": "Nb2MoRu", "space_group": "P4/mmm", "property": "relaxed structure and formation energy", "method": {"name": "r²SCAN", "program": "dft", "known_error": "On alloys and other crystals with few anions or none in our tests, it missed measured formation enthalpies by 0.05 eV per atom and volumes by 1.5% on average. Its competing phases and elements may have used any of our builds. Put on one zero, their energies agreed within 0.13 meV per atom in nine of ten, but about one magnetic run in fifty ended in another state."}, "notes": ["A learned potential took the relaxation's first steps, and DFT finished it. No distortion of lower symmetry was looked for, except any that an order of spins or orbitals brings, so the crystal may be unstable against one.", "The hull is built from a list of measured and predicted phases of these elements, in the same method. Most of those were relaxed by a learned potential and then loosely by DFT, which in a few left the potential's cell as it was.", "In our tests the cohesive energies of 22 transition metals missed by 0.4 eV per atom on average, and a compound carries its elements' errors in proportion.", "The states at the Fermi level are averaged over about 0.1 eV.", "The formation energy is relative to bcc Nb, bcc Mo and hcp Ru."], "structure": {"cell": {"a": 3.192, "c": 6.371}, "sites": [["Nb", "2g", 0, 0, 0.2473], ["Mo", "1c", 0.5, 0.5, 0], ["Ru", "1d", 0.5, 0.5, 0.5]], "relaxed_in": "r²SCAN", "before_relaxation": {"source": "a calculated one from the Open Quantum Materials Database", "space_group": "P4/mmm", "cell": {"a": 3.209, "c": 6.396}, "sites": [["Nb", "2g", 0, 0, 0.2474], ["Mo", "1c", 0.5, 0.5, 0], ["Ru", "1d", 0.5, 0.5, 0.5]]}}, "values": {"formation_energy_eV_per_atom": -0.27, "energy_above_hull_meV_per_atom": 14, "cohesive_energy_eV_per_atom": 6.47, "band_gap_eV": 0.0, "states_at_fermi_level_per_eV_per_atom": 0.36, "unenhanced_sommerfeld_coefficient_mJ_per_K2_per_mol_of_atoms": 0.86, "density_g_per_cm3": 9.79, "volume_Å3_per_atom": 16.23, "magnetic_order": "none", "dimensions_of_bonding": 3, "is_polar": false, "nearest_neighbours_Å": {"Nb–Mo": 2.75, "Nb–Ru": 2.77}, "neighbours": {"Nb": "4 Mo at 2.75 Å, 4 Ru at 2.77 Å and 6 Nb (1 at 3.15, 4 at 3.19 and 1 at 3.22 Å)", "Mo": "8 Nb at 2.75 Å, 2 Ru at 3.19 Å and 4 Mo at 3.19 Å", "Ru": "8 Nb at 2.77 Å, 2 Mo at 3.19 Å and 4 Ru at 3.19 Å"}, "lowest_mixture_of_other_formulas": [{"formula": "Nb3Mo2Ru", "space_group": "Cmmm", "share_of_atoms": 0.75, "formation_energy_eV_per_atom": -0.234, "structure_is_from": "Alexandria"}, {"formula": "NbRu", "space_group": "Immm", "share_of_atoms": 0.25, "formation_energy_eV_per_atom": -0.309, "structure_is_by_analogy": true}], "energy_above_that_mixture_meV_per_atom": -17}, "notes_on_the_results": {"notes": ["The crystal lies 14 meV per atom above another structure of this formula, one from the Materials Project in space group Fm-3m. That structure has a formation energy of −0.284 eV per atom and 16.1 Å³ per atom, and is listed with 4 atoms in its primitive cell. On its own mesh of k-points, that structure's gap is zero in r²SCAN.", "No lower state came from starting with parallel or opposed spins."]}, "run_times": {"relaxation_and_ground_state": ["The learned potential PET-MAD, first guess at the structure, which DFT may not use (4 atoms): 13 s on 4 vCPUs (Intel Xeon).", "r²SCAN single point, 10 runs: from 4 s (4 atoms, 512 k-points, light settings) to 41 s (8 atoms, 256 k-points, spin-polarised, light settings) on 4 vCPUs, summing to 2.0 min.", "r²SCAN relaxation (4 atoms, 512 k-points, 7 steps): 13 s on 4 vCPUs (Intel Xeon).", "r²SCAN relaxation (4 atoms, 3,150 k-points, 5 steps): 10 s on 16 vCPUs (AMD EPYC).", "r²SCAN single point with band energies (4 atoms, 648 k-points, bands at 306 k-points): 8 s on 4 vCPUs (AMD EPYC).", "Together these used 13 vCPU-minutes."]}}